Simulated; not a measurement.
{"title": "Hydrogen abstraction by a radical, on hydroxylated monoclinic HfO₂(-111), with 2.3 terminal OH and 2.3 bridging OH per nm²: first Hf(NEtMe)₄ binds at O–H and loses NEtMe as HNEtMe; and in this step the radical O takes a hydrogen from the grafted group's NEtMe", "sort": "hydrogen abstraction by a radical", "process": "Steps of this sort occur in a plasma's half-cycle of atomic layer deposition. These molecules and this surface are one of many combinations that were calculated for comparison, and need not be a working process.", "equation": "O–Hf(NEtMe)₃* + O → O–Hf(NEtMe)₂(NMeCHMe)* + OH", "notation": "A star marks what is bound to the surface. The atoms before a grafted atom count the surface's hydrogens that its ligands have taken, and it may be bonded to more. NEtMe is ethylmethylamido.", "surface": "hydroxylated monoclinic HfO₂(-111), with 2.3 terminal OH and 2.3 bridging OH per nm², carrying the product of O–H* + Hf(NEtMe)₄ → O–Hf(NEtMe)₃* + HNEtMe. Its Hf atom is bonded to two O of the face's own", "molecules": ["Hf(NEtMe)₄, tetrakis(ethylmethylamido)hafnium (TEMAH)", "O, oxygen atom"], "series": [{"series": "on several surfaces: first Hf(NEtMe)₄ binds at X–H and loses NEtMe as HNEtMe; and in this step the radical O takes a hydrogen from the grafted group's NEtMe", "what_changes": "the surface", "here": "hydroxylated monoclinic HfO₂(-111), with 2.3 terminal OH and 2.3 bridging OH per nm²"}, {"series": "on hydroxylated monoclinic HfO₂(-111), with 2.3 terminal OH and 2.3 bridging OH per nm²: first HfL₄ binds at O–H and loses L as HL; and in this step the radical O takes a hydrogen from the grafted group's L", "what_changes": "the ligand L", "here": "NEtMe"}], "method": {"slab": "The slab was cut from the bulk crystal, with 3 trilayers, of which the lowest is held. Water was split on it, at places that were sought with the learned potential PET-MAD and ranked in r²SCAN+rVV10. Its back has the same ending, which is held too. The cell has r²SCAN+rVV10's own lattice constants. A terminal OH can lean over to bridge two Hf at almost no change of energy, so an adsorbate can move it. On the like face of ZrO₂ every OH is bridging. For this record DFT relaxed all but the 45 held atoms of the slab's 162 (Hf₃₇C₉H₃₅N₃O₇₈), in a periodic cell of 11.87 by 12.09 Å at 114° (1.31 nm²) that is 30 Å high.", "dft": "Plane-wave PAW DFT in our DFT code, with a cutoff of 540 eV (around which the plane waves fade out), the Γ point alone, Gaussian smearing of 0.01 eV and a dipole correction. Each gas is one molecule in a box, at the same cutoff. Structures were converged on r²SCAN+rVV10's own forces, to 0.03 eV/Å unless a doubt says otherwise, by our optimiser, in which a learned potential only chooses the next point. Each energy is then a single point with a search for lower electronic states, magnetic ones included. The values in HSE06-D3(BJ), rev-vdW-DF2, RPBE and ωB97M-V are such single points on r²SCAN+rVV10's structures, and not those methods' own minima or saddles. RPBE has no dispersion term, so can put a state that dispersion binds, as it does a large adsorbed molecule, far too high.", "search": "The radical was set down by rule at the 2 most open sites, and the path was sought in DFT from there. A wider search, with a learned potential, gave no path that DFT followed without other bonds changing. Another path, or another reaction altogether, may exist.", "zero_point_terms": "They are harmonic, from the vibrations of 9 atoms at and around the reacting bonds, with all the others held. Each is for r²SCAN+rVV10's own states, and needn't suit a method whose value is between others.", "warnings": "The optimiser's points go through the program's interface for dynamics, which can warn of a trajectory's energy whenever the search jumps to an unrelated structure. A real change of electronic state at a given structure shows against its single point, and is then listed as a doubt."}, "known_errors": ["This sort of step hasn't been checked against measurements. Where 17 of our saddles' energies from the gas were set against experiments, mostly for small molecules on silicon and metals, r²SCAN+rVV10 was off by 0.38 eV on average (70% of their mean size), and too low in 16. On the same structures the error was 0.30 eV (55%) in rev-vdW-DF2, 0.28 eV (51%) in RPBE.", "On our structures, mostly of non-metals, VASP's single points repeated 133 of r²SCAN+rVV10's barriers to 0.008 eV on average (1% of their mean size), and 159 reaction energies to 0.012 eV (1%). A finer k-mesh moved such values by under 0.01 eV on average (under 1%), and by 0.17 eV at most.", "Energies are electronic ones, extrapolated to no smearing, with no zero-point, thermal or entropy terms and no spin–orbit coupling. They hold for this slab and coverage, and the slab's size wasn't varied for this case."], "reacting_bonds": {"where_the_product's_search_began": "from a CH₂ bonded to one C and one N", "bonds_to_form": ["O163–H158"], "bonds_to_break": ["C152–H158"]}, "outcome": "No path for this step was found, so the barrier is unknown. One search ended thus: “What was to leave only moved into another bond.” The surface after the step is the product that the potential put first, relaxed by DFT. The lowest product found is another.", "values": [{"quantity": "barrier", "definition": "No path was found.", "eV": null}, {"quantity": "reaction energy", "definition": "The energy of the products apart less that of the reactants apart. It's negative where the step releases energy.", "eV": {"r²SCAN+rVV10": -0.77, "HSE06-D3(BJ)": -0.59, "rev-vdW-DF2": -0.79, "RPBE": -0.77, "ωB97M-V": -0.47}, "agreement": "The slab's 4 methods with dispersion agree on the sign, and span 0.32 eV, or 42% of r²SCAN+rVV10's value. RPBE, without dispersion, has the same sign as r²SCAN+rVV10.", "zero_point_term_to_add_eV": {"r²SCAN+rVV10": -0.14}}, {"quantity": "reaction energy to the lowest product found", "definition": "The same equation's energy, to the lowest product of a separate search over sites and conformers, which a learned potential proposed and DFT relaxed. No path to that product was calculated. This case's series take this value. Its route or site, before it relaxed: from a CH₂ bonded to one C and one N. In it C152 is bonded to H159, N153 and C151.", "eV": {"r²SCAN+rVV10": -0.83, "HSE06-D3(BJ)": -0.65, "rev-vdW-DF2": -0.86, "RPBE": -0.83, "ωB97M-V": -0.52}, "agreement": "The slab's 4 methods with dispersion agree on the sign, and span 0.34 eV, or 41% of r²SCAN+rVV10's value. RPBE, without dispersion, has the same sign as r²SCAN+rVV10."}], "states": {"about": "All of these are r²SCAN+rVV10's, unless a key names another method. An atom's number is its place in the cell, and a bonded neighbour is any atom within about 1.3 times the sum of the covalent radii, which at a saddle can be a mere contact. Stiff vibrations are the harmonic ones above 1300 cm⁻¹, of the atoms around the reacting bonds alone. Atoms' moments are Hirshfeld's. A slab's gap and edges are those of the whole thin slab at its k-points, surface states and underside included, so they aren't the material's own. Where a molecule has no bound empty level, its LUMO is a state of its box. The dipole is the whole cell's, and is positive where its positive end is on top.", "in_order": [{"state": "the surface before the step", "is": "a minimum", "lengths_Å": {"C152–H158": 1.1}, "bonded_neighbours_Å": {"C152": "H158 1.10, H159 1.10, N153 1.46, C151 1.53", "H158": "C152 1.10"}, "bader_charges_e": {"C152": 0.4, "H158": -0.02}, "gap_eV": {"r²SCAN+rVV10": 3.39, "HSE06-D3(BJ)": 4.38}, "band_edges_from_the_vacuum_eV": {"r²SCAN+rVV10": {"highest_filled": -4.95, "lowest_empty": -1.55}, "HSE06-D3(BJ)": {"highest_filled": -5.55, "lowest_empty": -1.18}}, "dipole_e_Å": 0.48}, {"state": "the arriving gas", "is": "an atom of O", "bonded_neighbours_Å": {"O163": "none"}, "bader_charges_e": {"O163": 0.0}, "moments_muB": {"molecule": 2.0, "O163": 2.0}}, {"state": "the surface after the step", "is": "a minimum", "stiff_vibrations_per_cm": [1385, 1425, 1467, 1484, 2907, 3017, 3101, 3161], "bonded_neighbours_Å": {"C152": "H159 1.08, N153 1.38, C151 1.49"}, "bader_charges_e": {"C152": 0.37}, "moments_muB": {"cell": 1.0, "C152": 0.51, "Hf126": 0.12, "N153": 0.12}, "gap_eV": {"r²SCAN+rVV10": 1.24, "HSE06-D3(BJ)": 1.99}, "band_edges_from_the_vacuum_eV": {"r²SCAN+rVV10": {"highest_filled": -2.78, "lowest_empty": -1.54}, "HSE06-D3(BJ)": {"highest_filled": -3.18, "lowest_empty": -1.19}}, "dipole_e_Å": 0.48}, {"state": "the leaving gas", "is": "a molecule of HO", "lengths_Å": {"O163–H158": 0.97}, "stiff_vibrations_per_cm": [3715], "bonded_neighbours_Å": {"H158": "O163 0.97", "O163": "H158 0.97"}, "bader_charges_e": {"H158": 0.56, "O163": -0.56}, "moments_muB": {"molecule": 1.0, "O163": 0.96}, "homo_lumo_gap_eV": {"r²SCAN+rVV10": 2.34, "HSE06-D3(BJ)": 4.1}}]}, "structures": {"about": "Positions in Å of the reacting groups and the atoms that hold them, with the vacuum along +z. The slab is periodic in its plane, so two bonded atoms may be printed a cell apart. The minima and saddles are r²SCAN+rVV10's.", "the surface before the step": "C151 -4.95 9.07 20.28; C152 -3.92 8.03 19.87; N153 -2.59 8.58 19.59; H158 -4.29 7.51 18.98; H159 -3.83 7.26 20.65", "the surface after the step": "C151 -4.29 7.75 21.23; C152 -3.91 8.42 19.96; N153 -2.60 8.72 19.62; H159 -4.61 8.42 19.13"}, "run_times": ["search for the lowest product with the learned potential PET-MAD and D3(BJ), 2 runs (163 to 175 atoms): 822 to 1,276 s each on 16 vCPUs (AMD EPYC).", "first guesses at the step's saddles with the learned potential PET-MAD and D3(BJ) (175 atoms): 739 s on 16 vCPUs (Intel Xeon).", "relaxations with a learned potential, and not DFT (162 atoms): 66 s on one shared H100.", "checks of the proposed structures with the learned potential PET-MAD and D3(BJ) (175 atoms): 88 s on 8 vCPUs (AMD EPYC).", "r²SCAN+rVV10 relaxation in our DFT code, with the learned potential PET-MAD choosing the steps, 10 runs (126 to 162 atoms): 44 to 1,154 s each on 16 vCPUs (AMD EPYC).", "r²SCAN+rVV10 single point in our DFT code, with a search for lower electronic states, 10 runs (126 to 162 atoms): 99 to 325 s each on 16 vCPUs (AMD EPYC, Intel Xeon).", "r²SCAN+rVV10 relaxation of a molecule in our DFT code, with the learned potential PET-MAD choosing the steps (49 atoms): 60 s on 16 vCPUs (AMD EPYC).", "r²SCAN+rVV10 single point of a molecule in our DFT code, with a search for lower electronic states (49 atoms): 68 s on 16 vCPUs (AMD EPYC).", "r²SCAN+rVV10 relaxation of a molecule in our DFT code, with the learned potential PET-MAD choosing the steps, 2 runs (1 to 2 atoms): 26 to 42 s each on 8 vCPUs (AMD EPYC).", "r²SCAN+rVV10 single point of a molecule in our DFT code, with a search for lower electronic states, 2 runs (1 to 2 atoms): 25 to 40 s each on 8 vCPUs (AMD EPYC).", "r²SCAN+rVV10 search for saddles and their ends in our DFT code, with the learned potential PET-MAD choosing the steps (163 atoms): 16,481 s on 16 vCPUs (AMD EPYC).", "rev-vdW-DF2 single point in our DFT code, with a search for lower electronic states, 3 runs (161 to 162 atoms): 94 to 226 s each on 16 vCPUs (AMD EPYC).", "RPBE single point in our DFT code, with a search for lower electronic states, 3 runs (161 to 162 atoms): 89 to 149 s each on 16 vCPUs (AMD EPYC).", "HSE06-D3(BJ) single point in our DFT code, with a search for lower electronic states, 3 runs (161 to 162 atoms): 21 to 29 s each on one H200.", "ωB97M-V single point in our DFT code, with a search for lower electronic states, 3 runs (161 to 162 atoms): 47 to 60 s each on one H200.", "rev-vdW-DF2 single point of a molecule in our DFT code, with a search for lower electronic states, 2 runs (1 to 2 atoms): 20 to 21 s each on 8 vCPUs (AMD EPYC).", "RPBE single point of a molecule in our DFT code, with a search for lower electronic states, 2 runs (1 to 2 atoms): 10 to 17 s each on 8 vCPUs (AMD EPYC, Intel Xeon).", "HSE06-D3(BJ) single point of a molecule in our DFT code, with a search for lower electronic states, 2 runs (1 to 2 atoms): 10 to 14 s each on 8 vCPUs (AMD EPYC).", "ωB97M-V single point of a molecule in our DFT code, with a search for lower electronic states, 2 runs (1 to 2 atoms): 20 to 33 s each on 8 vCPUs (AMD EPYC).", "r²SCAN+rVV10 force constants by finite differences in our DFT code, 2 runs (161 to 162 atoms): 930 to 1,730 s each on 16 vCPUs (AMD EPYC).", "r²SCAN+rVV10 force constants by finite differences in our DFT code, 2 runs (1 to 2 atoms): 32 to 85 s each on 8 vCPUs (AMD EPYC, Intel Xeon).", "search for the step's paths with the learned potential PET-MAD and D3(BJ) (163 atoms): 13,474 s on 16 vCPUs (AMD EPYC)."]}